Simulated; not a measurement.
{"conductor": "Cu (fcc)", "boundary": "Σ9 (111)/(-1-15)[1-10] asymmetric tilt boundary", "disorientation_deg": 38.9, "guest": "Cl", "series": ["The resistance that guests add to the Σ9 (111)/(-1-15)[1-10] asymmetric tilt boundary of Cu (fcc)", "The resistance that Cl adds to conductors' grain boundaries"], "method": "Landauer transmission at zero bias between two semi-infinite perfect crystals, from plane-wave PAW DFT in our DFT code, in r²SCAN, PBEsol and LAK (the meta-GGA of Lebeda, Aschebrock and Kümmel), all on one structure. The junction's potential comes from a slab of 158 atoms, with about 15 Å or more of each crystal, k-points that span 38 Å or more, a Gaussian smearing of 0.1 eV and no search for lower electronic states. Each crystal's potential comes from a bulk run of its own. The plane waves fade out smoothly around 450 eV in r²SCAN, 390 eV in PBEsol and 570 eV in LAK. The conductance per area, G, is averaged over the electrons' energies at 300 K, with the atoms at rest, and is summed over 575 inequivalent k-points in r²SCAN, which the program refined. With G₁ and G₂ the perfect crystals' ballistic conductances, the specific resistance is 1/G − (1/G₁ + 1/G₂)/2, a formula that takes the arriving electrons' directions to be randomised. 1 fΩ m² is 10⁻¹⁵ Ω m². Those sizes and methods are of the cell with 3.01 guests per nm². The clean boundary has the same cutoffs, in its own repeat.", "structure_found_by": "The clean boundary is flat, ordered and at 0 K. 11,649 trials on interatomic potentials, ranked by the learned potential PET-MAD, proposed its forms. r²SCAN relaxed the best in a periodic bicrystal, whose boundaries are about 13 Å apart, and this is the lowest that ended soundly, or the simplest that ties with it. It was then set between two perfect crystals at r²SCAN's lattice, which were held at the offset of that bicrystal's grains, and r²SCAN relaxed the 25 Å between them again, in a slab with about 7 Å or more of each. At 1.0 guests per nm², a learned potential proposed the guest's sites, r²SCAN relaxed 8 of them, and the lowest sound one was taken. Each denser cell starts from that site in a smaller repeat, with no new search, so it needn't be the lowest form at its coverage, and whether it would form wasn't calculated. Every cell was relaxed as a bicrystal with guests at one of its two boundaries, whose grains could part and slide, and then between perfect crystals as the clean one was. The guests are an ordered array, and not a random one. The dilute guest had no moment over 0.1 μB, so no cell has spin.", "tests": "On 15 ordered grain boundaries in 11 conductors, 25 Å of each crystal in the slab changed the resistance by at most 0.5%. Relaxing a region about 10 Å thicker around each of those boundaries changed its resistance by at most 2%. As a second code, SIESTA with TBtrans repeated 200 of our smaller ordered boundaries in PBEsol, on the same structures and by the same formula. Of those, 95 had a guest, and 183 were drawn at random. It gave no result on 2 more. Our DFT code's whole resistance differed from SIESTA's by a median 1.3%, and by at most 20%. In seven null tests, in which the guest was the host's own atom in a shaken supercell, the resistance came within 1.5% of the clean boundary's, and our margin for a real change is twice that. Without the refined run, what the guests add in the main method moved by a median 0.2% of the clean boundary's resistance, and by at most 3%, in 51 cells of 19 cases. A null test at copper's coherent twin was then 3.6% off, so without that run the margin is 7% at a boundary that reflects under a tenth.", "lab_check": "We found no usable measurement of what a known amount of an impurity adds to a boundary's resistance. On elemental metals' clean boundaries this method missed its lab check, as in earlier studies, since real polycrystals resisted up to several times as much.", "doubts": ["Some of these results are doubtful; see the notes after them."], "the_dilute_site": {"about": "In r²SCAN, PBEsol and RPBE, on r²SCAN's structures, scaled to each method's lattice, at a fixed length and at 0 K. A negative energy favours the boundary over the guest's lowest site in the bulk. In 20 tests, twice the area moved such an energy by about 0.04 eV on average (3 to 6% of the mean size), and by 0.2 eV at most. The lab check above isn't of these energies.", "sort": "in place of Cu", "distance_from_the_boundary's_plane_A": 1.59, "segregation_energy_eV": {"r²SCAN": -0.75, "PBEsol": -0.6, "RPBE": -0.62}}, "by_coverage": [{"guests_per_nm2": 1.0, "no_result": "In the relaxation a grain distorted to its middle."}, {"guests_per_nm2": 3.01, "guests'_spacing_along_their_rows_and_between_those_A": [2.5, 13.1], "doubts": ["Some of these results are doubtful; see the notes after them."], "results": {"r²SCAN": {"specific_resistance_fOhm_m2": 0.468, "conductance_per_fOhm_m2": 0.7359, "perfect_crystal's_ballistic_conductance_per_fOhm_m2": {"lower grain": 1.11, "upper grain": 1.13}, "percent_of_channels_reflected": {"lower grain": 34.0, "upper grain": 34.9}, "percent_that_must_reflect_for_want_of_a_channel_at_the_same_wavevector_of_this_cell": {"lower grain": 4.0, "upper grain": 6.0}, "program's_estimate_of_the_k_sum's_error_in_the_conductance_percent": 0.4}, "PBEsol": {"specific_resistance_fOhm_m2": 0.451, "conductance_per_fOhm_m2": 0.7454, "perfect_crystal's_ballistic_conductance_per_fOhm_m2": {"lower grain": 1.11, "upper grain": 1.13}, "percent_of_channels_reflected": {"lower grain": 33.0, "upper grain": 34.2}, "percent_that_must_reflect_for_want_of_a_channel_at_the_same_wavevector_of_this_cell": {"lower grain": 4.0, "upper grain": 6.0}, "program's_estimate_of_the_k_sum's_error_in_the_conductance_percent": 0.4}, "LAK": {"specific_resistance_fOhm_m2": 0.481, "conductance_per_fOhm_m2": 0.7281, "perfect_crystal's_ballistic_conductance_per_fOhm_m2": {"lower grain": 1.11, "upper grain": 1.13}, "percent_of_channels_reflected": {"lower grain": 34.7, "upper grain": 35.4}, "percent_that_must_reflect_for_want_of_a_channel_at_the_same_wavevector_of_this_cell": {"lower grain": 4.0, "upper grain": 6.0}, "program's_estimate_of_the_k_sum's_error_in_the_conductance_percent": 0.6}}, "clean_boundary's_specific_resistance_fOhm_m2": {"r²SCAN": 0.143, "PBEsol": 0.144, "LAK": 0.146}, "added_resistance_fOhm_m2": {"r²SCAN": 0.325, "PBEsol": 0.307, "LAK": 0.335}, "added_as_percent_of_the_clean": {"r²SCAN": 228, "PBEsol": 213, "LAK": 230}, "agreement": "All 3 methods with a value have it raise the resistance, by 213% to 230%.", "in_r²SCAN": {"guest's_neighbours_within_1.25_times_its_shortest_bonds_A": {"Cu": [2.32, 2.34, 2.61, 2.73, 2.74], "Cl": [2.53, 2.53]}, "widening_over_the_clean_boundary_A": 0.32, "grains'_slide_from_the_start_A": 0.3, "largest_change_in_a_distance_under_3.5_A_from_the_start_A": 1.15, "guest's_Bader_charge_e": -0.5}, "notes_on_the_results": {"doubts": ["From its start at the searched site the grains slid by 0.3 Å, and neighbours' distances changed by up to 1.1 Å. So the boundary has changed its form, and the added resistance includes that.", "In r²SCAN and PBEsol and LAK this cell or the clean one lacks the second, refined self-consistent run, so their difference is less sure."]}}], "the_boundary": {"about": "In r²SCAN, for the clean boundary in the periodic bicrystal. A bond joins atoms within 3.05 Å. An atom is disturbed if its neighbours lie, as a root mean square, over a tenth of the shortest bond from their places in either grain. The grains are distorted even in their middles, so the bicrystal's two boundaries interact. ", "lattice_constants_A": [3.576, 3.576, 3.576], "energy_J_m2": 0.731, "excess_volume_A3_per_A2": 0.14, "repeat's_area_A2": 33.2, "the_boundary's_plane_is": "no mirror or glide plane", "disturbed_atoms_per_nm2": 48.2, "net_bonds_missing_per_nm2": 6.0, "shortest_distances_A": {"bicrystal": {"Cu–Cu": 2.4}, "bulk": {"Cu–Cu": 2.53}}}, "structure_at_3.01_guests_per_nm2": {"guest's_place_among_the_atoms_between_counted_from_0": 33, "repeat_in_the_plane_A": [[2.5284, 0.0, 0.0], [0.0, 13.1378, 0.0]], "lower_crystal": {"fills_the_heights_below_A": -0.339, "vectors_A": [[-2.5284, 0.0, 0.0], [1.2642, -2.1896, 0.0], [1.2642, -0.7299, 2.0644]], "atoms_A": [["Cu", 0.653, 12.754, 6.886]]}, "atoms_between_A": [["Cu", 1.917, 1.807, 0.682], ["Cu", 0.652, 12.75, 0.686], ["Cu", 1.917, 10.559, 0.694], ["Cu", 0.652, 8.371, 0.693], ["Cu", 1.917, 6.183, 0.691], ["Cu", 0.652, 3.997, 0.688], ["Cu", 0.652, 1.085, 2.735], ["Cu", 1.916, 12.024, 2.749], ["Cu", 0.652, 9.831, 2.765], ["Cu", 1.916, 7.646, 2.759], ["Cu", 0.652, 5.462, 2.759], ["Cu", 1.916, 3.276, 2.747], ["Cu", 1.916, 0.357, 4.784], ["Cu", 0.652, 11.287, 4.815], ["Cu", 1.916, 9.092, 4.838], ["Cu", 0.652, 6.924, 4.83], ["Cu", 1.916, 4.736, 4.823], ["Cu", 0.652, 2.549, 4.8], ["Cu", 0.651, 12.754, 6.822], ["Cu", 1.916, 10.526, 6.883], ["Cu", 1.915, 1.834, 6.849], ["Cu", 1.916, 6.208, 6.892], ["Cu", 0.651, 4.017, 6.879], ["Cu", 0.652, 8.371, 6.94], ["Cu", 1.916, 11.987, 8.83], ["Cu", 0.65, 1.078, 8.822], ["Cu", 0.652, 5.499, 8.932], ["Cu", 1.915, 3.297, 8.937], ["Cu", 1.916, 7.676, 9.029], ["Cu", 0.652, 9.808, 9.058], ["Cu", 0.651, 11.397, 10.897], ["Cu", 1.916, 4.779, 10.922], ["Cu", 0.652, 7.035, 11.079], ["Cl", 0.646, 0.86, 11.129], ["Cu", 1.916, 9.281, 11.406], ["Cu", 0.651, 2.969, 12.135], ["Cu", 0.652, 5.297, 12.977], ["Cu", 1.917, 11.466, 12.995], ["Cu", 1.916, 7.515, 13.203], ["Cu", 1.919, 0.993, 13.554], ["Cu", 0.653, 9.597, 13.948], ["Cu", 1.916, 3.433, 14.231], ["Cu", 0.653, 12.389, 14.875], ["Cu", 1.917, 5.815, 15.028], ["Cu", 0.653, 1.686, 15.584], ["Cu", 1.917, 8.191, 15.598], ["Cu", 1.917, 10.612, 16.099], ["Cu", 0.653, 4.084, 16.324], ["Cu", 1.918, 13.078, 16.931], ["Cu", 0.653, 6.531, 17.037], ["Cu", 0.653, 8.969, 17.627], ["Cu", 1.917, 2.367, 17.658], ["Cu", 0.653, 11.363, 18.244], ["Cu", 1.917, 4.812, 18.371], ["Cu", 1.917, 7.271, 19.053], ["Cu", 0.653, 0.659, 19.001], ["Cu", 1.917, 9.695, 19.692], ["Cu", 0.653, 3.101, 19.715], ["Cu", 1.917, 12.101, 20.352], ["Cu", 0.653, 5.553, 20.413], ["Cu", 1.917, 1.398, 21.068], ["Cu", 0.653, 7.996, 21.093], ["Cu", 1.917, 3.84, 21.768], ["Cu", 0.653, 10.419, 21.76], ["Cu", 1.917, 6.285, 22.463], ["Cu", 0.653, 12.841, 22.436], ["Cu", 1.917, 8.719, 23.146], ["Cu", 0.653, 2.137, 23.134], ["Cu", 1.917, 11.149, 23.823], ["Cu", 0.653, 4.576, 23.825], ["Cu", 1.917, 0.44, 24.51], ["Cu", 0.653, 7.013, 24.521]], "upper_crystal": {"fills_the_heights_above_A": 24.855, "vectors_A": [[2.5284, 0.0, 0.0], [1.2642, 6.5689, 0.0], [0.0, 2.4329, 0.6881]], "atoms_A": [["Cu", 1.917, 4.823, 18.318]]}}, "notes_on_the_results": {"doubts": ["A lower candidate was set aside, since its grains had distorted to their middles or its relaxation hadn't ended."]}, "run_times": ["r²SCAN relaxation between two leads, in our DFT code (110 atoms): 19 s on one H200.", "r²SCAN relaxation of a bicrystal and its third vector, in our DFT code (216 atoms): 41 s on one H100.", "r²SCAN relaxation of a bicrystal and its third vector, in our DFT code (216 atoms): 43 s on 32 vCPUs (AMD EPYC).", "r²SCAN relaxation of a bicrystal and its third vector, in our DFT code, 2 runs (72 atoms): 71 to 269 s each on 16 vCPUs (AMD EPYC 9755, Intel Xeon).", "r²SCAN relaxation between two leads, in our DFT code (110 atoms): 639 s on 32 vCPUs (Intel Xeon).", "r²SCAN transmission in our DFT code, 2 runs (158 atoms): 115 to 124 s each on one H100.", "PBEsol transmission in our DFT code, 2 runs (158 atoms): 122 to 123 s each on one H100.", "LAK transmission in our DFT code, 2 runs (158 atoms): 139 to 155 s each on one H100."]}